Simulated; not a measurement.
{"formula": "BaVSe2S", "space_group": "Amm2", "property": "magnetic ground state among collinear orders", "method": {"name": "r²SCAN", "program": "dft", "known_error": "On metals of V to Ni other than oxides and halides in our tests, it told rightly whether a magnet has a net moment or is an antiferromagnet in 82 of 96, made strong magnets' net moments 14% too large on average, and gave moments to 13 of 22 that have no magnetic order. Its competing phases and elements may have used one too. Put on one zero, their energies agreed within 0.13 meV per atom in nine of ten, but about one magnetic run in fifty ended in another state."}, "notes": ["The moments are spins alone, and a site's is that within a sphere whose radius is about 0.4 of its atom's shortest bond.", "A label such as Se1 counts that element's sites, in the structure's order.", "The polarisation is averaged over about 0.1 eV.", "Moments that are too large can reverse the polarisation's sign, as they do in iron.", "In our tests r²SCAN made most magnetic metals' net moments too large, a few by over half. A weak moment can be several times too large, and even a large one may not be real.", "Without a U, r²SCAN can turn an insulating sulfide or selenide with moments into a metal, as r²SCAN did GaV₄S₈ in our tests, though most such metals had no gap in HSE06 either."], "caution": "Some of these results are doubtful; see the notes after them.", "values": {"magnetic_order": "ferromagnetic", "kind_of_order_is_decided_in_this_method": true, "net_moment_μB_per_formula_unit": 1.01, "magnetisation_T": 0.096, "site_moments_μB": {"V": 1.3, "Se1": -0.12, "Se2": -0.13, "Se3": -0.14, "S": -0.12}, "spin_polarisation_at_fermi_level_percent": 93, "list_of_orders": [{"order": "parallel spins", "energy_meV_per_magnetic_atom": 0}, {"order": "spins opposed in none of the V–V pairs at 2.92 Å, none at 3.03 Å, half at 6.87 Å and 1/4 at 6.91 Å", "energy_meV_per_magnetic_atom": 11.1}, {"order": "spins opposed in none of the V–V pairs at 2.92 Å, none at 3.03 Å, all at 6.87 Å and half at 6.91 Å", "energy_meV_per_magnetic_atom": 17.6}, {"order": "spins opposed in none of the V–V pairs at 2.92 Å, none at 3.03 Å, none at 6.87 Å and all at 6.91 Å", "energy_meV_per_magnetic_atom": 18.8}, {"order": "spins opposed in all of the V–V pairs at 2.92 Å, none at 3.03 Å, none at 6.87 Å and none at 6.91 Å", "energy_meV_per_magnetic_atom": 112}]}, "structure": {"cell": {"a": 5.948, "b": 6.874, "c": 11.991}, "sites": [["Ba", "2a", 0, 0, 0], ["Ba", "2b", 0.5, 0, 0.3332], ["V", "4c", 0.2549, 0, 0.6618], ["Se", "2a", 0, 0, 0.4971], ["Se", "2b", 0.5, 0, 0.8396], ["Se", "4d", 0, 0.2478, 0.2485], ["S", "4e", 0.5, 0.2385, 0.5915]], "relaxed_in": "r²SCAN", "starting_structure": "a calculated one from the Alexandria database"}, "ground_state": {"method": "r²SCAN", "program": "dft", "energy_above_hull_meV_per_atom": 45}, "notes_on_the_results": {"notes": ["By their coarse meshes of k-points, the list's energies can be several meV off.", "This is the lowest state found from 14 collinear starts. The list's distances and energies, per V, are from rougher runs with fewer k-points, on the structure relaxed from parallel spins. With the full k-points, and relaxed only where that promised a gain, the best other state of short period lies 18.6 meV per V higher. An order that turns over less often, as with two layers up and two down, lies closer to parallel spins, at +10.7 meV per V with the full k-points, but isn't counted as the best other state. The list leaves out further states, from +100 up.", "It isn't a half-metal: the minority spin has a gap of 0.16 eV, but the Fermi level lies 0.07 eV below it."]}}